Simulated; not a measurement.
{"formula": "BiSb3Te6", "space_group": "R-3m", "property": "core-level binding energy in X-ray photoemission", "of": {"line": "Te 3d5/2"}, "method": {"name": "HSE06 without the valence electrons' spin–orbit coupling, with a core electron taken out of one atom in a supercell of 80 atoms, and the valence electrons relaxed (ΔSCF)", "program": "dft", "known_error": "In our tests without moments, this calculation in HSE06 put 15 measured lines of elements past Ti too low by 0.4 to 2.8 eV, so only differences between one element's crystals should be set against measurements."}, "notes": ["The hole leaves the supercell charged. The DFT code adds 0.05 eV for its periodic images, with the electrons' permittivity of 22.9 to 38.4 that it gives in r²SCAN.", "Counted from the valence band's top, an energy tells as much of that top as of the atom's charge, and a spectrum that is counted from the Fermi level would lie higher.", "If the valence band's top is mainly of the p states of Te, spin–orbit coupling would raise it, and the energy with it, by tenths of an eV.", "The sites of Te are numbered as the structure lists them, and a value without a site is the mean over its atoms.", "The energies are the calculation's own, with no measured line to set their scale. In the supercell, the DFT code's search for a lower state of the electrons was off. Satellites, vibrations and surfaces are left out.", "The remaining notes are on the crystal's structure and ground state.", "The ground state's band edges weren't searched for again with spin–orbit coupling, so its gap with that may be too wide. The ground state's two gaps alone don't show whether spin–orbit coupling has inverted the bands.", "Without spin–orbit coupling, the gap in r²SCAN+rVV10 of a compound of Pb, Bi or Po can be far wider than the real one, as it is in PbTe and Bi₂Te₃.", "With spin–orbit coupling a gap in r²SCAN+rVV10 is usually too narrow, unless the bands are inverted, so it needn't be nearer the real one than the gap without."], "values": {"binding_energy_from_the_valence_band_top_eV": 569.36, "binding_energy_from_the_valence_band_top_by_site_eV": {"Te1": 569.23, "Te2": 569.45, "Te3": 569.22, "Te4": 569.42}, "counted_from": "the valence band's top"}, "structure": {"cell": {"a": 8.628, "c": 31.106}, "sites": [["Bi", "6c", 0, 0, 0.3984], ["Sb", "18h", 0.1659, 0.8341, 0.9363], ["Te", "3a", 0, 0, 0], ["Te", "6c", 0, 0, 0.2162], ["Te", "9e", 0.5, 0, 0], ["Te", "18h", 0.1621, 0.8379, 0.1192]], "relaxed_in": "r²SCAN+rVV10", "starting_structure": "an ordered model of a disordered alloy, made by putting other elements into a structure from the Materials Project or the Crystallography Open Database and relaxing it with the learned potential PET-OMat"}, "ground_state": {"method": "r²SCAN+rVV10", "program": "dft", "energy_above_hull_meV_per_atom": 0, "magnetic_order": "none"}, "notes_on_the_results": {"notes": ["The same calculation in plain r²SCAN gives a mean of 572.18 eV. Part of that difference is the core's own, and alike in all of the element's crystals."]}, "run_times": {"this_property": ["HSE06 single point (20 atoms, 16 k-points): 29 s on 16 vCPUs (AMD EPYC).", "r²SCAN DFPT permittivity and Born charges with their ground state (20 atoms, 4×4×4 k-mesh, 7×7×7 k-mesh for the density and further k-points of its own for the field's response): 8.6 min on 16 vCPUs (AMD EPYC).", "pydefect, image-charge correction: 2 s on 4 vCPUs (AMD EPYC).", "HSE06 ΔSCF core-level binding energy from a ground state and a spin-polarised core-hole run, 4 runs (80 atoms, 4 k-points): 2.0 to 4.2 h each on 32 vCPUs (Intel Xeon), summing to 12 h.", "r²SCAN+rVV10 single point (20 atoms, 16 k-points): 7 s on 4 vCPUs (AMD EPYC).", "r²SCAN single point (20 atoms, 16 k-points): 12 s on 4 vCPUs (AMD EPYC).", "r²SCAN ΔSCF core-level binding energy from a ground state and a spin-polarised core-hole run, 4 runs (80 atoms, 4 k-points): 3.6 to 5.1 min each on 16 vCPUs (AMD EPYC), summing to 18 min.", "Together these used 402 vCPU-hours."]}}